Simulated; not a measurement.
{"formula": "Zr4CoAg", "space_group": "P4/mmm", "property": "altermagnetism and spin splitting", "method": {"name": "r²SCAN", "program": "dft", "known_error": "Its classing of a given order agreed with a second analysis for all 137 antiferromagnets in our tests, so it is as sure as the calculated order and structure."}, "notes": ["The remaining notes are on the crystal's structure and ground state.", "r²SCAN puts the magnetic metals Cr, Fe and Co too low in energy beside many of their compounds, so one that has been made can seem unstable, most of all where that element is among its competing phases.", "r²SCAN can give a metal moments that are too large, or that the real one lacks, and can choose the wrong order."], "caution": "The crystal's structure or ground state is in some doubt; see the notes after the results.", "structure": {"cell": {"a": 3.226, "c": 11.518}, "sites": [["Zr", "2g", 0, 0, 0.3267], ["Zr", "2h", 0.5, 0.5, 0.1408], ["Co", "1a", 0, 0, 0], ["Ag", "1d", 0.5, 0.5, 0.5]], "relaxed_in": "r²SCAN", "starting_structure": "a calculated one, made by putting other elements into a structure from the Materials Project or the Crystallography Open Database and relaxing it with the learned potential PET-OMat"}, "values": {"is_altermagnet": false, "largest_spin_moment_within_a_sphere_μB": 1.54}, "ground_state": {"method": "r²SCAN", "program": "dft", "energy_above_hull_meV_per_atom": 4, "magnetic_order": "antiferromagnetic", "kind_of_order_is_decided_in_this_method": false}, "notes_on_the_results": {"notes": ["In the calculated order, spins are parallel out to 10.20 Å, and opposed in all of the Co–Co pairs at 11.52 Å and in none at 11.63 Å. The real crystal's pattern can be another.", "It isn't an altermagnet, since a translation takes one spin's atoms to the other's, which makes the two spins' bands the same at every k-point. None of the orders that were searched is one.", "The remaining notes are on the crystal's structure and ground state.", "The magnetic order is undecided, since the lowest states are too close to rank with confidence."]}}